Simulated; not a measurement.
{"step": "Ru(cod)* → Ru(cyclo[CCH2CH2CHCHCH2CH2CH])* + H*", "abbreviations": {"cod": "1,5-cyclooctadiene, C8H12"}, "face": "Ru(0001)", "about": "Part of a network of reactions for the thermal atomic layer deposition of Ru on itself. The slab was cut from the crystal at rev-vdW-DF2's lattice (a = 2.711, c = 4.276 Å), and is 6.4 Å thick, with its lowest 50% of atoms held. In rev-vdW-DF2's tests of this slab with Cl, CO and an adatom, a finer k-mesh than the energies' moved an energy of adsorption by up to 0.01 eV (0.5%), a wider cell (where the site was the same) by 0.01 eV (0.6%), and more held layers by 0.07 eV (3.3%), where the percentages are of those energies' mean size.", "method": "Plane-wave PAW DFT in our DFT code. rev-vdW-DF2 made the structures and vibrations, from starts that learned potentials proposed, and r²SCAN+rVV10, optB88-vdW and RPBE are single points on those structures. optB88-vdW is close kin to rev-vdW-DF2, so their agreement shows little, and RPBE has no dispersion, so it binds large fragments too weakly. A star marks what is adsorbed. Each fragment is alone in its cell on a clean face, where a film that grows is crowded and rough. Energies are electronic, with no zero-point energy unless they say so. The slab is Ru64, with its lowest 32 atoms held, in a cell of 1.02 nm² by 25 Å, with a dipole correction. Its k-mesh is 2×2 shifted for structures and 3×3 shifted for energies, which are extrapolated from a Gaussian smearing of 0.2 eV. Each energy had a search for lower electronic states. rev-vdW-DF2's also tested for a magnet, and the other methods have spin only where it found one. Wavenumbers are with the slab held still, so by the reduced mass the stretch of a bond to one of its atoms is too low, by up to about half where that atom is much the lighter. Reactants and products are each at their lowest found, and apart, from runs that aren't among those timed here. Atoms count as bonded within 1.22 times the sum of their covalent radii plus 0.1 Å, and hollows of different stacking aren't told apart.", "search": "The learned potential PET-MAD began 18 scans and 40 guesses with the bonds half made, and refined the lowest, which it also tried at 24 other places. Another learned potential climbed from 32 copies of the lowest tops. DFT tried 3 of the lowest paths, and a lower one may exist. Moves between sites and conformers are taken to be faster than the step. One calculator jumped between all these structures, which is the likely cause of any warning on its trajectory's energy.", "known_errors": ["Against 15 barriers of small molecules on Ru, Rh, Ir and NiAl, derived from measurements (three are those of functionals that match molecular beams, one of them RPBE), the mean absolute error was 0.41 eV (46% of the mean size) in rev-vdW-DF2, 0.50 (55%) in r²SCAN+rVV10, 0.35 (39%) in optB88-vdW and 0.16 (18%) in RPBE. On average rev-vdW-DF2 put the 7 from the gas 0.56 eV (77%) too low, the 5 splittings on the surface 0.29 eV (31%) too low and the 3 recombinations 0.28 eV (22%) too high. In rev-vdW-DF2, 29 differences between them of over 0.2 eV (0.87 on average) were 58% off, and 86% had the right sign. So rev-vdW-DF2 missed our pass mark (0.2 eV and 25%, with differences under 50% off and 85% right in sign). RPBE met it. Trends between faces are barely tested. No measured case had a halogen, a precursor or a large ligand, or was on Mo or a silicide.", "In all 26 whole reactions that were checked against tabulated enthalpies (of metal halides, carbonyls and RuO₄), all four methods put the way from the gaseous precursor to the film too far uphill, by a mean 1.6 to 1.9 eV a molecule (47% to 57% of the mean size). Their spread doesn't show this error, and how it's shared among the steps is unknown.", "A random 162 steps were searched again on PET-MAD alone, about three times as hard and from another seed. In rev-vdW-DF2 its top was over 0.1 eV lower (about 14% of a typical barrier) in 24, and that much higher in 11. Only 10 of the lower ones were converged saddles that lead to the products, and those were at most 0.5 eV lower.", "As a test of the program alone, VASP made r²SCAN+rVV10 single points on the same structures for 1099 steps of smaller fragments without spin. Its barriers differed from our DFT code's by a mean 0.004 eV (0.6% of their mean size), and by at most 0.03."], "outcome": "The top is a saddle that was converged on DFT's forces, with a negative curvature along its mode. DFT relaxations from its two sides gave the structures before and after it. Those could stop at 0.05 eV/Å, so either may be a shelf and no true minimum.", "top_above_the_reactants_eV": {"rev-vdW-DF2": 0.21, "r²SCAN+rVV10": 0.21, "optB88-vdW": 0.32, "RPBE": 0.35, "range": "0.14 eV, 51% of their mean size (0.11 eV without RPBE)"}, "reaction_energy_eV": {"rev-vdW-DF2": -0.49, "r²SCAN+rVV10": -0.56, "optB88-vdW": -0.36, "RPBE": -0.09, "range": "0.47 eV, 125% of their mean size (0.20 eV without RPBE)", "signs": "agree"}, "rates": {"about": "By transition-state theory, at kT/h over the highest in free energy of the top and the two sides, with no tunnelling, diffusion or count of equivalent paths. Where two fragments meet, a constant is per site, and is to be multiplied by both coverages. The adsorbate's atoms vibrate harmonically on a rigid slab, with imaginary modes and those under 50 cm⁻¹ raised to that, which understates the entropy of what is loosely bound.", "°C": [200, 300, 400], "forward": {"rev-vdW-DF2_zero_point_change_to_the_top_eV": -0.15, "rev-vdW-DF2_prefactor_over_the_top_at_300_°C_per_s": "2.4e+12", "log10_rate_constant_per_s": {"rev-vdW-DF2": [11.7, 11.9, 12.0], "r²SCAN+rVV10": [11.7, 11.9, 12.0], "optB88-vdW": [10.6, 11.0, 11.2], "RPBE": [10.3, 10.7, 11.0], "range": [1.4, 1.2, 1.0], "range_without_RPBE": [1.1, 0.9, 0.8]}}, "backward": {"rev-vdW-DF2_zero_point_change_to_the_top_eV": 0.01, "rev-vdW-DF2_prefactor_over_the_top_at_300_°C_per_s": "1.7e+13", "log10_rate_constant_per_s": {"rev-vdW-DF2": [5.6, 7.0, 8.0], "r²SCAN+rVV10": [4.9, 6.4, 7.5], "optB88-vdW": [6.0, 7.3, 8.2], "RPBE": [8.4, 9.3, 9.9], "range": [3.5, 2.9, 2.4], "range_without_RPBE": [1.1, 0.9, 0.7]}}}, "in_rev-vdW-DF2": {"apart": {"Ru(cod)*": "Ru to 3 Ru", "Ru(cyclo[CCH2CH2CHCHCH2CH2CH])*": "Ru to 3 Ru; C to 1 Ru; C to 2 Ru; H to 1 Ru", "H*": "H to 3 Ru"}, "along_the_path": {"before": {"eV_against_the_top_on_the_structures_mesh": -0.25, "parting_C12–H13_Å": 1.14, "bonded": "Ru to 3 Ru"}, "top": {"eV_against_the_top_on_the_structures_mesh": 0.0, "parting_C12–H13_Å": 1.53, "bonded": "Ru to 3 Ru; C to 1 Ru; H to 1 Ru"}, "after": {"eV_against_the_top_on_the_structures_mesh": -0.33, "parting_C12–H13_Å": 2.32, "bonded": "Ru to 3 Ru; H to 1 Ru; C to 1 Ru; H to 3 Ru"}}, "at_the_top": {"bonds_to_the_slab_Å": {"Ru1–Ru(s)": [2.41, 2.6, 2.74], "C12–Ru(s)": [2.19], "H13–Ru(s)": [1.76]}, "own_bonds_Å": {"Ru1–C2": 2.15, "Ru1–C4": 2.17, "C2–C4": 1.43, "C4–C6": 1.53, "C6–C9": 1.55, "Ru1–C12": 2.05, "C9–C12": 1.52, "Ru1–C14": 2.17, "C12–C14": 1.43, "C14–C16": 1.52, "C2–C19": 1.52, "C16–C19": 1.54}, "bader_charge_e": -0.04, "bader_charges_e": {"Ru1": 0.39, "C2": -0.14, "C4": -0.11, "C6": 0.04, "C9": 0.04, "C12": -0.25, "C14": -0.11, "C16": 0.05, "C19": 0.06}, "work_function_eV": {"clean": 5.3, "with_it": 4.18}, "d_band_centre_of_the_bonded_atoms_when_clean_eV": -1.46, "largest_move_of_a_slab_atom_Å": 0.14, "wavenumbers_cm-1": "852i 54 68 78 118 120 170 171 213 240 291 322 358 376 435 474 528 538 567 641 670 733 751 772 805 836 847 874 916 954 964 987 1040 1063 1125 1160 1162 1202 1204 1208 1237 1278 1295 1312 1337 1352 1386 1410 1421 1432 1450 1452 2589 2889 2905 2925 2951 2960 2967 2984 2995 3004 3037", "structure_Å": "Ru1 0.00 0.00 2.01; C2 0.85 0.08 3.98; H3 1.58 0.90 3.99; C4 1.30 -1.11 3.35; H5 2.33 -1.12 2.99; C6 0.69 -2.49 3.60; H7 0.52 -2.62 4.68; H8 1.43 -3.25 3.32; C9 -0.63 -2.79 2.83; H10 -0.37 -3.52 2.01; H11 -1.33 -3.38 3.45; C12 -1.31 -1.55 2.28; H13 -2.48 -2.03 1.41; C14 -1.75 -0.52 3.17; H15 -2.56 0.13 2.84; C16 -1.51 -0.59 4.68; H17 -1.44 -1.64 5.00; H18 -2.37 -0.15 5.20; C19 -0.23 0.18 5.05; H20 -0.47 1.25 5.17; H21 0.16 -0.16 6.03; Ru(s) -1.60 -1.20 0.13; Ru(s) 1.20 -1.20 0.03; Ru(s) -0.23 1.31 0.00"}}, "run_times": ["a search for a fragment's poses with the learned potential PET-MAD (85 atoms): 597 s on 16 vCPUs (Intel Xeon).", "a search for a step's saddles with the learned potential PET-MAD (85 atoms): 484 s on 16 vCPUs (AMD EPYC).", "rev-vdW-DF2 search for a saddle and its ends in our DFT code, with the learned potential PET-MAD choosing the steps (85 atoms): 861 s on 16 vCPUs (AMD EPYC).", "rev-vdW-DF2 relaxation of a slab in our DFT code (64 atoms): 29 s on 16 vCPUs (AMD EPYC).", "rev-vdW-DF2 single point on a slab in our DFT code, with a search for lower electronic states, 3 runs (64 to 85 atoms): 18 to 319 s each on 16 vCPUs (AMD EPYC).", "r²SCAN+rVV10 single point on a slab in our DFT code, with a search for lower electronic states, 2 runs (64 to 85 atoms): 115 to 181 s each on 16 vCPUs (AMD EPYC).", "optB88-vdW single point on a slab in our DFT code, with a search for lower electronic states, 2 runs (64 to 85 atoms): 35 to 142 s each on 16 vCPUs (AMD EPYC, Intel Xeon).", "RPBE single point on a slab in our DFT code, with a search for lower electronic states, 2 runs (64 to 85 atoms): 31 to 52 s each on 16 vCPUs (AMD EPYC).", "searches for saddles and their ends with a learned potential, and not DFT (85 atoms): 5 s on one shared H100.", "rev-vdW-DF2 force constants of an adsorbate by finite differences in our DFT code, 4 runs (85 atoms): 415 to 484 s each on 16 vCPUs (AMD EPYC)."]}